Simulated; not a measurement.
{"formula": "Ca2HfZrO6", "space_group": "P2_1/c", "property": "point defect", "of": {"defect": "V on Hf's site"}, "method": {"name": "HSE06 supercell at one k-point, with the atoms held where r²SCAN left them after a search in PBEsol, and corrected for its size", "program": "VASP 6.6.1, with our DFT code for the band gap and the permittivities, and pydefect 0.10.1 for the correction", "known_error": "Twelve levels of V to Ni in five semiconductors, none an oxide or halide, lay 0.2 eV too near the valence band on average and up to 0.75."}, "notes": ["Charges from +1 to −3 were calculated, in a supercell of 80 atoms whose images lie 11.1 Å apart. There, at one mean-value k-point, away from Γ, VASP relaxed 25 defect structures with PBEsol, and then, with r²SCAN, the best at each charge that the defect held. A relaxation stops, often at its first step in the second functional, once it is predicted to gain under 4 meV more in the first or 8 meV in the second, and that gain is counted. One that runs out of steps may have up to 50 meV left. The size correction (after Kumagai and Oba) uses a static permittivity of 27 to 45 by axis.", "Where V has a partly filled d or f shell, its levels are less sure, since its structures and spins come from semilocal functionals, and a hybrid too can misplace such a shell.", "Only the nearest neighbours are listed, so longer bonds may be left out.", "The remaining notes are on the crystal's structure and ground state.", "The gap in r²SCAN is typically 20 to 30% too narrow, by our tests."], "caution": "Some of these results are doubtful; see the notes after them.", "structure": {"cell": {"a": 5.567, "b": 5.753, "c": 9.737, "beta": 124.85}, "sites": [["Ca", "4e", 0.2367, 0.051, 0.7501], ["Hf", "2a", 0, 0, 0], ["Zr", "2d", 0.5, 0, 0.5], ["O", "4e", 0.1407, 0.2016, 0.4436], ["O", "4e", 0.2449, 0.6998, 0.444], ["O", "4e", 0.3549, 0.0401, 0.2489]], "relaxed_in": "r²SCAN", "starting_structure": "a calculated one from the Alexandria database"}, "values": {"host_band_gap_eV": 5.86, "stable_charges": [1, 0, -1, -2], "transition_levels": [{"charges": "+1/0", "above_valence_band_eV": 2.14, "below_conduction_band_eV": 3.72}, {"charges": "0/-1", "above_valence_band_eV": 3.05, "below_conduction_band_eV": 2.81}, {"charges": "-1/-2", "above_valence_band_eV": 4.63, "below_conduction_band_eV": 1.23}]}, "ground_state": {"method": "r²SCAN", "program": "our DFT code", "energy_above_hull_meV_per_atom": 0, "magnetic_order": "none"}, "notes_on_the_results": {"notes": ["VASP then ran HSE06 on five of the defect's structures and on the perfect cell, with the atoms held. Those are the states that were stable in r²SCAN or might become so, with any other spin that lay lowest in PBEsol but that neither of the two could hold, and the hybrid hasn't tested any other charge. The valence-band top is the perfect cell's highest level, moved by r²SCAN's step from its k-point to the true top, and the gap of 5.9 eV is HSE06's by our DFT code. These values leave out spin–orbit coupling, which narrows the ground state's gap by 0.03 eV.", "As the Fermi level rises through the gap, the defect's charge goes from +1 to 0, then −1, then −2. (+1/0) lies 2.14 eV above the valence-band top and 3.72 eV below the conduction-band bottom. (0/−1) lies 3.05 eV above the valence-band top and 2.81 eV below the conduction-band bottom. (−1/−2) lies 4.63 eV above the valence-band top and 1.23 eV below the conduction-band bottom.", "Counting from the valence-band top, the study from r²SCAN's energies, in the same gap, has (+1/0) at 2.76 eV; (0/−1) at 3.42 eV; (−1/−2) at 4.58 eV.", "At a charge of +1, it has 6 O at 1.91 to 1.96 Å, where Hf had 6 O at 2.08 Å. At a charge of 0, with one unpaired electron and 91% of the atoms' spin on one V, it has 6 O at 1.90 to 2.02 Å, where Hf had 6 O at 2.08 Å. At a charge of −1, with two unpaired electrons and 97% of the atoms' spin on one V, it has 6 O at 2.05 Å, where Hf had 6 O at 2.08 Å. At a charge of −2, with three unpaired electrons and 94% of the atoms' spin on one V, it has 6 O at 2.11 Å, where Hf had 6 O at 2.08 Å.", "In HSE06 some of the charge is in a band at a charge of −3, so that state is left out.", "HSE06 often makes so wide a gap too narrow, by a few tenths of an eV or, in the widest, by over 2 eV, so levels may lie further from one edge or both than is given, and one just inside the true gap may be missed."]}, "run_times": {"this_property": ["Our DFT code, r²SCAN single point (20 atoms, 36 k-points): 16 s on 4 vCPUs (Intel Xeon).", "Our DFT code, HSE06 single point with band energies (20 atoms, 24 k-points, bands at 3 k-points): 71 s on 16 vCPUs (AMD EPYC).", "Our DFT code, r²SCAN single point with band energies (20 atoms, 72 k-points, bands at 4 k-points): 28 s on 4 vCPUs (Intel Xeon).", "Our DFT code, r²SCAN DFPT Γ-point phonons, permittivity and Born charges with their ground state (20 atoms, 36 k-points, further k-points of its own for the field's response): 61 s on 16 vCPUs (AMD EPYC).", "pydefect, finite-size charge corrections, 31 runs: 1 to 3 s each on 4 vCPUs, summing to 71 s.", "Its runs, timed or not, include those on the perfect crystal, and the semilocal search for the defect's structures."]}}